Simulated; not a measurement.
{"formula": "Ta6CrPt", "space_group": "I4/mmm", "property": "plasma frequency and Fermi velocity", "method": {"name": "r²SCAN", "program": "The DFT code and BoltzTraP2 26.3.1", "known_error": "In our tests on 28 metals, its plasma frequencies missed the measured ones by 13% in the median and were mostly too high, most of all in the magnets Fe and FeSn, at 1.7 and 2.6 times the measured."}, "notes": ["BoltzTraP2 interpolated the bands from 338 irreducible k-points. The sums over the Fermi surface are at 300 K, without spin–orbit coupling. The plasma frequency is Drude's, unscreened. All electrons are taken to have one mean free path λ, which isn't calculated. Correlations that make electrons heavier are left out.", "The remaining notes are on the crystal's structure and ground state.", "r²SCAN puts the magnetic metals Cr, Fe and Co too low in energy beside many of their compounds, so one that has been made can seem unstable, most of all where that element is among its competing phases."], "values": {"plasma_frequency_eV": 4.4, "rms_fermi_velocity_1e5_m_per_s": 4.62, "resistivity_times_mean_free_path_1e-16_ohm_m2": 14.0, "lowest_plasma_frequency_eV": 3.57, "highest_plasma_frequency_eV": 4.76, "resistivity_times_mean_free_path_along_best_axis_1e-16_ohm_m2": 12.2, "resistivity_times_mean_free_path_along_worst_axis_1e-16_ohm_m2": 19.9}, "structure": {"cell": {"a": 4.538, "c": 13.089}, "sites": [["Ta", "4e", 0, 0, 0.2476], ["Ta", "8g", 0, 0.5, 0.1213], ["Cr", "2a", 0, 0, 0], ["Pt", "2b", 0, 0, 0.5]], "relaxed_in": "r²SCAN", "starting_structure": "a calculated one from the Alexandria database"}, "ground_state": {"method": "r²SCAN", "program": "dft", "energy_above_hull_meV_per_atom": 113, "magnetic_order": "none"}, "notes_on_the_results": {"notes": ["The plasma frequency is 4.76 eV in the ab plane and 3.57 along c, with a root mean square of 4.40. On their own k-mesh, these sums have 0.58 states per eV and atom at the Fermi level.", "The resistivity times λ is 12.2 × 10⁻¹⁶ Ω m² in the ab plane and 19.9 along c, with a harmonic mean of 14.0."]}, "run_times": {"this_property": ["r²SCAN single point with band energies, 2 runs (8 atoms, 400 k-points): 12 s (bands at 65 k-points) and 22 s (bands at 153 k-points) on 4 vCPUs.", "r²SCAN single point with band energies, 3 runs (8 atoms, 400 k-points): from 10 s (bands at 338 k-points) to 14 s (bands at 320 k-points) on 16 vCPUs (AMD EPYC), summing to 34 s.", "BoltzTraP2, band interpolation and Boltzmann transport, 3 runs (8 atoms): from 6 s (8 bands, 65 irreducible k-points) to 8 s (9 bands, 338 irreducible k-points) on 4 vCPUs (AMD EPYC), summing to 21 s.", "Together these used 13 vCPU-minutes."]}}